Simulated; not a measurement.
{"material": "amorphous B₆₇Ca₃₃ oxide", "nominal_atomic_percent": {"B": 28.69, "Ca": 14.13, "O": 57.17}, "how_its_cells_were_made": "The learned potential PET-MAD-S 1.6 cooled 6 melts of about 99 atoms (starting temperature 2500 to 2900 K) at 68 to 80 K/ps, with its pressure corrected to DFT's, to 45% of their starting temperature, and then to 300 K in a few ps. VASP, in r²SCAN+rVV10 without spin, then relaxed each glass's atoms and volume at 0 K. Springs kept the hot anions from pairing. So fast a quench leaves more disorder than a real glass has, and the composition may really crystallise or unmix.", "cell": "Number 6 of 6. One cell's values scatter about the glass's.", "atoms_in_the_cell": {"B": 28, "Ca": 14, "O": 56}, "structure": {"method": "A learned potential's quench, last relaxed in r²SCAN+rVV10 by our DFT code.", "cubic_cell_side_angstrom": 10.325, "positions_angstrom": {"B": [[9.54, 3.9, 4.33], [8.99, 5.57, 2.55], [3.94, 6.35, 4.96], [7.13, 7.08, 1.67], [1.45, 4.49, 9.1], [1.77, 2.65, 2.83], [5.06, 3.83, 0.06], [3.6, 4.11, 2.01], [8.67, 7.88, 3.47], [5.31, 6.2, 2.98], [9.23, 3.56, 9.72], [1.4, 1.02, 6.64], [1.83, 6.77, 8.27], [0.58, 8.83, 2.27], [7.12, 4.88, 9.6], [1.28, 8.93, 0.47], [1.48, 0.0, 8.9], [0.03, 3.89, 1.15], [6.26, 1.06, 2.9], [5.33, 4.81, 6.29], [6.11, 10.23, 6.6], [7.64, 0.57, 8.26], [9.63, 1.57, 5.27], [1.78, 9.1, 4.44], [9.64, 9.46, 4.46], [7.31, 7.23, 9.39], [9.8, 1.37, 8.89], [3.55, 9.37, 9.96]], "Ca": [[3.85, 2.36, 8.07], [4.04, 6.51, 10.04], [9.75, 1.19, 2.19], [6.58, 9.95, 0.61], [7.04, 7.04, 6.2], [6.93, 3.56, 2.23], [1.43, 6.04, 3.12], [3.68, 9.2, 7.02], [9.91, 6.55, 9.96], [3.94, 8.78, 2.59], [2.1, 4.05, 5.94], [3.84, 1.39, 4.46], [9.87, 8.77, 7.3], [6.74, 2.6, 5.9]], "O": [[6.45, 3.86, 10.24], [3.01, 9.46, 4.81], [1.48, 1.6, 3.58], [5.13, 0.85, 6.5], [5.24, 0.18, 2.57], [5.64, 6.88, 1.76], [8.66, 8.45, 4.87], [1.44, 10.18, 7.42], [9.67, 9.1, 3.0], [7.44, 0.4, 6.87], [4.64, 3.43, 1.33], [9.4, 6.68, 3.37], [0.78, 1.23, 9.24], [2.74, 8.64, 0.52], [8.45, 4.75, 9.35], [3.0, 3.32, 3.03], [9.11, 3.18, 0.81], [0.15, 1.52, 6.32], [9.15, 2.56, 8.77], [6.04, 2.0, 3.88], [2.96, 0.08, 9.21], [0.56, 7.84, 1.2], [6.65, 4.75, 6.58], [1.84, 5.81, 9.41], [4.46, 7.0, 3.81], [0.95, 9.98, 1.46], [7.47, 7.79, 0.33], [0.95, 3.02, 1.78], [4.82, 8.98, 9.88], [8.05, 7.6, 8.34], [0.6, 6.89, 7.75], [5.88, 8.92, 6.51], [1.88, 3.76, 8.12], [2.51, 1.69, 6.33], [0.6, 9.29, 5.13], [4.26, 4.18, 9.41], [3.18, 5.33, 1.7], [2.67, 6.04, 5.03], [3.0, 7.38, 8.09], [10.17, 5.18, 1.71], [5.72, 5.04, 3.39], [0.36, 4.11, 9.95], [0.87, 9.14, 9.46], [8.99, 0.26, 8.61], [8.65, 4.42, 3.42], [9.22, 0.52, 4.52], [6.69, 0.87, 9.1], [4.51, 3.72, 6.24], [4.87, 6.12, 5.97], [0.45, 4.33, 4.49], [1.66, 8.43, 3.21], [6.47, 6.08, 9.35], [7.39, 1.15, 2.12], [8.98, 2.77, 4.98], [7.47, 7.97, 2.75], [7.87, 5.84, 1.67]]}}, "density": {"method": "The volume that VASP's r²SCAN+rVV10 gave after the learned potential's quench.", "known_error": "It was 4% from the measured density (root mean square) in 45 oxide glasses and dense films.", "g_per_cm3": 2.65}, "thermal_conductivity": {"method": "Calculated by the harmonic theory of Allen and Feldman, in r²SCAN+rVV10 without spin, by our plane-wave PAW DFT code. That relaxed the cell's atoms again at its volume, to 0.003 eV/Å, and found its force constants by perturbation theory, at 500 eV and Γ. They were interpolated to 4×4×4 wavevectors, with the long-ranged forces of the Born charges. A mode's diffusivity sums its couplings to the others by the heat flux, and we gave that sum's delta function a Gaussian's standard deviation of 1.7 meV, which is four spacings of the lower half of the modes. The modes have Bose–Einstein statistics, and the structure is frozen at every temperature. Anharmonicity, the long free paths of sound waves, any electrons' heat and a film's interfaces are left out.", "known_error": "It usually reads low, and it failed its check on films. For about 55 bulk oxide glasses at room temperature, it gave a median 0.8 of the measured value, and 0.65 to 1.1 for eight in ten. About a quarter of those were measured as diffusivities, which we multiplied by our own heat capacities. For 19 oxide and nitride films the median was 0.8 too, but that range was 0.5 to 1.6, and it predicted the changes between one laboratory's films no better than assuming none. In–Zn and In–Ga–Zn oxides read 0.45 to 0.75, and no oxide of Hf or Zr could be checked. Other temperatures are nearly unchecked, and the cold values can be much lower still, as Si₃N₄'s was at 100 K.", "at_300_k_w_per_m_k": 0.743, "along_x_y_and_z_at_300_k_w_per_m_k": [0.799, 0.771, 0.659], "by_temperature_w_per_m_k": {"100 K": 0.408, "150 K": 0.542, "200 K": 0.629, "250 K": 0.692, "300 K": 0.743, "400 K": 0.817, "500 K": 0.868, "600 K": 0.904}}, "dielectric_response": {"method": "Perturbation theory in r²SCAN+rVV10 by our DFT code, on a shifted 2×2×2 mesh, with the ions' part from the harmonic modes at Γ. One soft mode can dominate that part in a cell.", "known_error": "These weren't themselves checked against measurements. In 356 oxide cells both constants were a median 2% above those of a method in VASP, whose static constant erred by about 25% against measured oxides. That one was 1.6 to 1.8 times too high for five of nine films with much La or Zr, and only 0.4 to 0.6 of the four highest measured constants, those of Nb₂O₅, SrTa₂O₆, LaLuO₃ and a bismuth borate.", "electronic_dielectric_constant": 2.67, "static_dielectric_constant": 7.6, "mean_born_charges_e": {"B": 2.2, "Ca": 2.39, "O": -1.7}}, "run_times": ["r²SCAN+rVV10 relaxation, perturbation theory with a field and Allen–Feldman sums in our DFT code (98 atoms): 282 s on 16 vCPUs (AMD EPYC)."]}